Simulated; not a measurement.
{"formula": "Sc4PdGa3", "space_group": "Pmm2", "property": "Bader charges", "method": {"name": "r²SCAN, with Bader's analysis of the density", "program": "our DFT code", "known_error": "In our tests on over 100 crystals, our DFT code's and VASP's mean charges of an element differed by 0.01 e in the median, and by about 0.3 e at most, in perchlorates, where our DFT code's match a calculation with all the electrons."}, "notes": ["Sites are numbered by element in the order of the structure's list, and are given only where an element's atoms differ by 0.05 e or more.", "A Bader charge is not an oxidation state: in a salt it's usually smaller, and in an alloy it also counts how the atoms share the space.", "Our own script averages the atoms' charges, and gives any maximum of the density on a bond between two like atoms of a non-metal or metalloid to those atoms.", "Electrons between the atoms, as in an electride, count as an atom's unless the density has a maximum there."], "structure": {"cell": {"a": 3.513, "b": 4.195, "c": 10.48}, "sites": [["Sc", "1a", 0, 0, 0], ["Sc", "1b", 0, 0.5, 0.3056], ["Sc", "1c", 0.5, 0, 0.5166], ["Sc", "1d", 0.5, 0.5, 0.7975], ["Pd", "1a", 0, 0, 0.7346], ["Ga", "1b", 0, 0.5, 0.5722], ["Ga", "1c", 0.5, 0, 0.2312], ["Ga", "1d", 0.5, 0.5, 0.0774]], "relaxed_in": "r²SCAN", "starting_structure": "a calculated one from the Alexandria database"}, "values": {"mean_charges_e": {"Sc": 1.49, "Pd": -1.82, "Ga": -1.38}, "charges_of_unlike_sites_e": {"Sc1": 1.46, "Sc2": 1.45, "Sc3": 1.5, "Sc4": 1.56, "Ga1": -1.42, "Ga2": -1.36, "Ga3": -1.37}, "mean_basin_volumes_Å3": {"Sc": 12.4, "Pd": 27.5, "Ga": 25.9}}, "ground_state": {"method": "r²SCAN", "program": "our DFT code", "energy_above_hull_meV_per_atom": 22, "magnetic_order": "none"}, "run_times": {"this_property": ["Our DFT code, r²SCAN single point with Bader charges (8 atoms, 560 k-points): 61 s on 4 vCPUs (Intel Xeon)."]}}